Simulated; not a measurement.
{"title": "Further dissociation, on bare Pt(111): first W(CO)₆ dissociates at its bond to CO; and in this step the fragment gives CO to the face", "sort": "further dissociation", "process": "Steps of this sort occur in chemical vapour and atomic layer deposition. These molecules and this surface are one of many combinations that were calculated for comparison, and need not be a working process.", "equation": "W(CO)₅* → W(CO)₄* + CO*", "notation": "A star marks what is bound to the surface. CO is carbonyl.", "surface": "bare Pt(111), carrying the product of W(CO)₆ → W(CO)₅* + CO*. Its W atom is bonded to four Pt of the face's own", "molecules": ["W(CO)₆, hexacarbonyltungsten"], "series": [{"series": "on several surfaces: first W(CO)₆ dissociates at its bond to CO; and in this step the fragment gives CO to the face", "what_changes": "the surface", "here": "bare Pt(111)"}, {"series": "on bare Pt(111): first WL₆ dissociates at its bond to L; and in this step the fragment gives L to the face", "what_changes": "the ligand L", "here": "CO"}, {"series": "on bare Pt(111): W(CO)₆ loses one CO after another, the first as it arrives from the gas", "what_changes": "the number of ligands already lost", "here": 1}], "method": {"slab": "The slab was cut from the bulk crystal, with 4 atomic layers. The lowest 2 are held at the bulk's places. The cell has r²SCAN+rVV10's own lattice constants. For this record DFT relaxed all but the 32 held atoms of the slab's 77 (Pt₆₄WC₆O₆), in a periodic cell of 11.10 by 11.10 Å at 120° (1.07 nm²) that is 25 Å high.", "dft": "Plane-wave PAW DFT in our DFT code, with a cutoff of 570 eV (around which the plane waves fade out), a 3×3 mesh of k-points centred on Γ, Gaussian smearing of 0.2 eV and a dipole correction. Structures were converged on r²SCAN+rVV10's own forces, to 0.03 eV/Å unless a doubt says otherwise, by our optimiser, in which a learned potential only chooses the next point. Each energy is then a single point with a search for lower electronic states, magnetic ones included. The values in rev-vdW-DF2 and RPBE are such single points on r²SCAN+rVV10's structures, and not those methods' own minima or saddles. RPBE has no dispersion term, so can put a state that dispersion binds, as it does a large adsorbed molecule, far too high.", "search": "Paths were searched with the potential PET-MAD (PET-MAD-S 1.6, learned from r²SCAN without spin), with D3(BJ) added. From 12 choices of reacting atoms it relaxed 190 poses with the bonds half made, tried to climb from 16 of them to saddles, and drove the bonds from 20 other starts, and found 25 paths, repeats included. The choices were of these sorts: towards a Pt atom bonded to one C, nine Pt and one W; towards a Pt atom bonded to nine Pt and one W; towards a Pt atom bonded to nine Pt; towards a Pt atom bonded to one C and nine Pt. A second learned potential made 140 further searches for saddles. 7 of the lowest paths were then tried in DFT. The record gives one that runs downhill from the gas if there is one, and otherwise the lowest, preferring those without side reactions. Each saddle has a negative curvature in DFT, and was followed down on both sides. A lower path, or another reaction altogether, may exist.", "zero_point_terms": "They are harmonic, from the vibrations of 9 atoms at and around the reacting bonds, with all the others held. Each is for r²SCAN+rVV10's own states, and needn't suit a method whose value is between others.", "warnings": "The optimiser's points go through the program's interface for dynamics, which can warn of a trajectory's energy whenever the search jumps to an unrelated structure. A real change of electronic state at a given structure shows against its single point, and is then listed as a doubt."}, "known_errors": ["This sort of step hasn't been checked against measurements. Where 17 of our saddles' energies from the gas were set against experiments, mostly for small molecules on silicon and metals, r²SCAN+rVV10 was off by 0.38 eV on average (70% of their mean size), and too low in 16. On the same structures the error was 0.30 eV (55%) in rev-vdW-DF2, 0.28 eV (51%) in RPBE.", "In 97 random steps of this kind, searched with one potential, a second search with twice the tries found a path more than 0.1 eV lower, or one with no barrier, in 16, where barriers averaged 0.9 eV. Three slower ones hadn't ended, and neither search can find a mechanism that wasn't among its routes.", "On our structures, mostly of non-metals, VASP's single points repeated 133 of r²SCAN+rVV10's barriers to 0.008 eV on average (1% of their mean size), and 159 reaction energies to 0.012 eV (1%). A finer k-mesh moved such values by under 0.01 eV on average (under 1%), and by 0.17 eV at most.", "Energies are electronic ones, extrapolated to no smearing, with no zero-point, thermal or entropy terms and no spin–orbit coupling. They hold for this slab and coverage, and the slab's size wasn't varied for this case."], "doubts": ["Some of these results are doubtful; see the notes after them."], "reacting_bonds": {"site_and_mechanism": "towards a Pt atom bonded to one C, nine Pt and one W", "bonds_to_break": ["W65–C68"]}, "outcome": "One saddle was found on the path.", "values": [{"quantity": "barrier", "definition": "The energy of the saddle less that of the surface before the step.", "eV": {"r²SCAN+rVV10": 0.18, "rev-vdW-DF2": 0.21, "RPBE": 0.11}, "agreement": "The slab's 2 methods with dispersion span 0.03 eV, or 17% of r²SCAN+rVV10's value.", "zero_point_term_to_add_eV": {"r²SCAN+rVV10": 0.0}}, {"quantity": "reverse barrier", "definition": "The energy of the saddle less that of the path's end.", "eV": {"r²SCAN+rVV10": 0.13, "rev-vdW-DF2": 0.11, "RPBE": 0.17}, "agreement": "The slab's 2 methods with dispersion span 0.02 eV, or 15% of r²SCAN+rVV10's value.", "zero_point_term_to_add_eV": {"r²SCAN+rVV10": -0.02}}, {"quantity": "reaction energy", "definition": "The energy of the path's end less that of the surface before the step. It's negative where the step releases energy. The product is the minimum in which this path ends, and may not be the lowest.", "eV": {"r²SCAN+rVV10": 0.06, "rev-vdW-DF2": 0.1, "RPBE": -0.06}, "agreement": "The slab's 2 methods with dispersion agree on the sign, and span 0.04 eV. RPBE, without dispersion, has the opposite sign to r²SCAN+rVV10.", "zero_point_term_to_add_eV": {"r²SCAN+rVV10": 0.02}}, {"quantity": "reaction energy to the lowest product found", "definition": "The same equation's energy, to the lowest product of a separate search over sites and conformers, which a learned potential proposed and DFT relaxed. No path to that product was calculated. This case's series take this value. Its route or site, before it relaxed: towards a Pt atom bonded to one C, nine Pt and one W. In it W65 is bonded to C68, C76, C70, C72, Pt57, Pt62 and Pt58; C74 is bonded to O75, Pt49, Pt61 and Pt50.", "eV": {"r²SCAN+rVV10": -0.18, "rev-vdW-DF2": -0.2, "RPBE": -0.39}, "agreement": "The slab's 2 methods with dispersion agree on the sign, and span 0.02 eV, or 11% of r²SCAN+rVV10's value. RPBE, without dispersion, has the same sign as r²SCAN+rVV10."}], "rate_constants": {"about": "log₁₀ of rates in s⁻¹ over one saddle at one site, by harmonic transition-state theory. Each takes its method's energies, and r²SCAN+rVV10's quantum vibrations of the atoms that the zero-point terms cover, with those under 50 cm⁻¹ raised to that. The spread is that of the methods with dispersion. It isn't the whole error, since tunnelling, other paths, anharmonic motion and the other atoms' entropy are left out. None is given where a barrier is too low for the theory, or from a molecule that the method binds by under 3kT. They haven't been checked against measurements, and aren't rates of growth or etching.", "tables": [{"of": "From the surface before the step over the saddle.", "rates": [{"celsius": 100, "log10_per_second": {"r²SCAN+rVV10": 10.1, "rev-vdW-DF2": 9.8, "RPBE": 11.2}, "spread_in_decades": 0.3}, {"celsius": 200, "log10_per_second": {"r²SCAN+rVV10": 10.7, "rev-vdW-DF2": 10.5, "RPBE": 11.5}, "spread_in_decades": 0.2}, {"celsius": 300, "log10_per_second": {"r²SCAN+rVV10": 11.1, "rev-vdW-DF2": 10.9, "RPBE": 11.7}, "spread_in_decades": 0.2}, {"celsius": 400, "log10_per_second": {"r²SCAN+rVV10": 11.3, "rev-vdW-DF2": 11.2, "RPBE": 11.9}, "spread_in_decades": 0.1}]}, {"of": "Backwards from the path's end over the saddle.", "rates": [{"celsius": 100, "log10_per_second": {"r²SCAN+rVV10": 11.0, "rev-vdW-DF2": 11.3, "RPBE": 10.4}, "spread_in_decades": 0.3}, {"celsius": 200, "log10_per_second": {"r²SCAN+rVV10": 11.3, "rev-vdW-DF2": 11.5, "RPBE": 10.9}, "spread_in_decades": 0.2}, {"celsius": 300, "log10_per_second": {"r²SCAN+rVV10": 11.5, "rev-vdW-DF2": 11.7, "RPBE": 11.2}, "spread_in_decades": 0.2}, {"celsius": 400, "log10_per_second": {"r²SCAN+rVV10": 11.7, "rev-vdW-DF2": 11.8, "RPBE": 11.4}, "spread_in_decades": 0.1}]}]}, "states": {"about": "All of these are r²SCAN+rVV10's, unless a key names another method. An atom's number is its place in the cell, and a bonded neighbour is any atom within about 1.3 times the sum of the covalent radii, which at a saddle can be a mere contact. Energies count from the surface before the step, with any arriving gas far away. An imaginary wavenumber is from DFT's curvature along a direction that the optimiser's model gave, so its size is a lower limit. Stiff vibrations are the harmonic ones above 1300 cm⁻¹, of the atoms around the reacting bonds alone. A d band's centre is taken from 10 eV below the Fermi level to 5 eV above. The dipole is the whole cell's, and is positive where its positive end is on top.", "in_order": [{"state": "the surface before the step", "is": "a minimum", "energy_eV": 0.0, "lengths_Å": {"W65–C68": 2.14}, "stiff_vibrations_per_cm": [1458, 1471, 1589, 1650, 1892], "bonded_neighbours_Å": {"W65": "C76 2.04, C72 2.05, C70 2.08, C74 2.12, C68 2.14, Pt57 2.60, Pt62 2.64, Pt61 2.96, Pt58 2.98", "C68": "O69 1.17, Pt58 2.13, W65 2.14"}, "bader_charges_e": {"W65": 1.67, "C68": 0.82}, "work_function_eV": 5.88, "d_band_centres_from_the_fermi_level_eV": {"W65": -2.04}, "dipole_e_Å": -0.04}, {"state": "the path's start", "is": "a minimum", "energy_eV": 0.0, "lengths_Å": {"W65–C68": 2.14}}, {"state": "the saddle", "is": "a saddle", "energy_eV": 0.18, "lengths_Å": {"W65–C68": 2.77}, "imaginary_wavenumber_per_cm": 133, "stiff_vibrations_per_cm": [1464, 1569, 1595, 1635, 1992], "bonded_neighbours_Å": {"W65": "C74 1.98, C76 2.01, C72 2.04, C70 2.08, Pt57 2.60, Pt62 2.67, Pt61 2.97, Pt58 3.22", "C68": "O69 1.15, Pt58 1.89"}, "bader_charges_e": {"W65": 1.6, "C68": 1.01}, "work_function_eV": 5.96, "dipole_e_Å": -0.09, "other_bonds_since_the_reactants": "Pt61–C74 parted"}, {"state": "the path's end", "is": "a minimum", "energy_eV": 0.06, "lengths_Å": {"W65–C68": 3.63}, "stiff_vibrations_per_cm": [1459, 1568, 1585, 1629, 2097], "bonded_neighbours_Å": {"W65": "C74 1.98, C76 2.01, C72 2.04, C70 2.08, Pt57 2.58, Pt62 2.75, Pt61 2.76", "C68": "O69 1.14, Pt58 1.84"}, "bader_charges_e": {"W65": 1.6, "C68": 1.13}, "work_function_eV": 6.01, "dipole_e_Å": -0.12, "other_bonds_since_the_reactants": "Pt58–W65 and Pt61–C74 parted"}]}, "structures": {"about": "Positions in Å of the reacting groups and the atoms that hold them, with the vacuum along +z. The slab is periodic in its plane, so two bonded atoms may be printed a cell apart. The minima and saddles are r²SCAN+rVV10's.", "the path's start": "Pt58 4.20 8.81 13.08; W65 6.19 7.58 14.91; C68 4.33 8.60 15.19; O69 3.50 9.02 15.89", "the saddle": "Pt58 4.17 8.83 13.07; W65 6.36 7.42 14.97; C68 3.93 8.75 14.94; O69 3.30 8.95 15.88", "the path's end": "Pt58 4.15 8.84 13.00; W65 6.75 6.99 14.99; C68 3.73 9.00 14.78; O69 3.43 9.14 15.88"}, "notes_on_the_results": {"doubts": ["The program warned of the electronic state or energy of the lowest product (unconfirmed nonmagnetic state).", "The program warned of the electronic state or energy of the surface before the step (unconfirmed nonmagnetic state).", "The program warned of the electronic state or energy of the path's start (unconfirmed nonmagnetic state).", "The program warned of the electronic state or energy of the saddle (unconfirmed nonmagnetic state).", "The program warned of the electronic state or energy of the path's end (unconfirmed nonmagnetic state)."]}, "run_times": ["search for the lowest product with the learned potential PET-MAD and D3(BJ), 2 runs (77 atoms): 300 to 348 s each on 16 vCPUs (AMD EPYC).", "first guesses at the step's saddles with the learned potential PET-MAD and D3(BJ), 2 runs (77 atoms): 335 to 470 s each on 16 vCPUs (AMD EPYC).", "relaxations with a learned potential, and not DFT, 2 runs (77 atoms): 9 to 49 s each on one shared H100.", "checks of the proposed structures with the learned potential PET-MAD and D3(BJ), 3 runs (77 atoms): 15 to 150 s each on 8 vCPUs (AMD EPYC, Intel Xeon).", "r²SCAN+rVV10 relaxation in our DFT code, with the learned potential PET-MAD choosing the steps, 10 runs (64 to 77 atoms): 84 to 1,246 s each on 16 vCPUs (AMD EPYC, Intel Xeon).", "r²SCAN+rVV10 single point in our DFT code, with a search for lower electronic states, 13 runs (64 to 77 atoms): 1,506 to 5,573 s each on 16 vCPUs (AMD EPYC, Intel Xeon, Intel Xeon 6975P-C).", "r²SCAN+rVV10 relaxation of a molecule in our DFT code, with the learned potential PET-MAD choosing the steps (13 atoms): 55 s on 8 vCPUs (AMD EPYC).", "r²SCAN+rVV10 single point of a molecule in our DFT code, with a search for lower electronic states (13 atoms): 61 s on 8 vCPUs (AMD EPYC).", "search for the step's paths with the learned potential PET-MAD and D3(BJ) (77 atoms): 2,406 s on 16 vCPUs (AMD EPYC).", "searches for saddles and their ends with a learned potential, and not DFT, 3 runs (77 atoms): 13 to 106 s each on one shared H100.", "turning groups about their bonds, with no energies: 3 s on 4 vCPUs (AMD EPYC).", "r²SCAN+rVV10 search for saddles and their ends in our DFT code, with the learned potential PET-MAD choosing the steps (77 atoms): 3,280 s on 16 vCPUs (AMD EPYC).", "rev-vdW-DF2 single point in our DFT code, with a search for lower electronic states, 2 runs (77 atoms): 851 to 1,193 s each on 16 vCPUs (Intel Xeon).", "RPBE single point in our DFT code, with a search for lower electronic states, 2 runs (77 atoms): 572 to 1,144 s each on 16 vCPUs (Intel Xeon).", "rev-vdW-DF2 single points on 2 structures in our DFT code, with a search for lower electronic states (77 atoms): 1,812 s on 16 vCPUs (Intel Xeon).", "RPBE single points on 2 structures in our DFT code, with a search for lower electronic states (77 atoms): 2,025 s on 16 vCPUs (Intel Xeon).", "r²SCAN+rVV10 force constants by finite differences in our DFT code, 3 runs (77 atoms): 2,572 to 5,417 s each on 16 vCPUs (Intel Xeon)."]}